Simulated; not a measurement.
{"formula": "Er5Si4", "space_group": "Pnma", "property": "optical response and colour of a metal", "method": {"name": "r²SCAN", "program": "our DFT code", "known_error": "In our tests on 21 metals, its reflectance near 633 nm missed the measured one by 4 percentage points in the median, but by 19 to 28 in copper, TiN and AuAl₂, and in an earlier test by 38 in VN."}, "notes": ["The spectrum is that of independent particles, without local fields or spin–orbit coupling. The free electrons' damping isn't calculated, but taken as 0.1 eV. The transitions between bands are smeared by 0.1 eV, and their lifetimes, which would smooth peaks and dips, are left out.", "A reflectance is a flat surface's at normal incidence, and the colour is that of its mirror reflection in daylight. They and ε are means over polarisations. The film is free-standing and has that mean ε, and the sunlight is AM1.5G. The sphere is far smaller than the wavelength, and a value for a range is a mean over photon energy.", "These are the figures of the magnetic order that is given, and can change much with that order. The plasma energy and colour can be far off if the moments are false. The 4f electrons of Er are held in the core, so every transition from or to them is missing.", "The lowest plasmon is taken as the first energy at which ε₁ rises through zero with an ε₂ under 2, or under 5 if that zero is sharp. The strongest peak of energy loss can lie far higher. Over 8 eV ε₁ often grazes zero, so the plasmon can be many eV wide, and another zero could have counted. Its energy hasn't been tested against measurement.", "The remaining notes are on the crystal's structure and ground state.", "Er is calculated as trivalent, with its 4f electrons held in the core, so their moment and levels are left out. Its PAW file is pslibrary's, regenerated with an added f projector that was set by agreement with VASP."], "caution": "The crystal's structure or ground state is in some doubt; see the notes after the results.", "structure": {"cell": {"a": 7.345, "b": 14.392, "c": 7.592}, "sites": [["Er", "4c", 0.1469, 0.25, 0.0099], ["Er", "8d", 0.0289, 0.5988, 0.6828], ["Er", "8d", 0.1833, 0.6232, 0.1788], ["Si", "4c", 0.0189, 0.25, 0.6047], ["Si", "4c", 0.2659, 0.25, 0.3708], ["Si", "8d", 0.1458, 0.0404, 0.9721]], "relaxed_in": "r²SCAN", "starting_structure": "a measured one from the Crystallography Open Database"}, "values": {"unscreened_plasma_energy_of_free_electrons_eV": 1.75, "least_unscreened_plasma_energy_over_polarisations_eV": 1.29, "polarisation_of_plasmon_and_onset": "along a", "lowest_plasmon_eV": 15.19, "interband_onset_eV": null, "reflectance_percent": {"450 nm": 43, "550 nm": 49, "633 nm": 48, "650 nm": 48}, "permittivity_at_633_nm": {"ε1": 7.3, "ε2": 19}, "interband_ε2": {"0.5 eV": 49, "0.75 eV": 23, "1 eV": 12, "1.25 eV": 12, "1.5 eV": 16, "2 eV": 19, "3 eV": 11, "5 eV": 9.0}, "colour_CIELAB": {"L*": 75, "a*": -2, "b*": 6, "C*": 6}, "sunlight_absorbed_by_an_opaque_piece_percent": 52, "daylight_through_a_10_nm_film_percent": 25, "width_of_hyperbolic_range_eV": 0.0, "absorption_of_a_small_sphere_in_water_um2_per_um3": {"400 to 700 nm": 15, "700 to 1350 nm": 5.8}, "mean_interband_ε2_from_800_to_2500_nm": 19}, "ground_state": {"method": "r²SCAN", "program": "our DFT code", "energy_above_hull_meV_per_atom": 21, "magnetic_order_without_4f_moments": "ferromagnetic", "kind_of_order_is_decided_in_this_method": false}, "notes_on_the_results": {"notes": ["The free electrons' plasma energy is 1.75 eV (2.0 along a, 1.3 along b and 1.9 along c). The plasmon is given for light polarised along a, where the crystal conducts best. That polarisation's ε₁ first rises through zero at 1.01 eV, but with an ε₂ of 11 that is too damped to count as a plasmon. The lowest zero that is sharp, or has little loss, is the plasmon at 15.19 eV.", "Up to 8 eV, the mean ε₂ of the transitions between bands has a local peak of 19 at 2.0 eV. For light polarised along a, the ε₂ of the transitions between bands is already over 1 at 0.3 eV, the lowest energy that is looked at, so no onset is given. A clear window, in which it stays under 1 just above the plasmon, is looked for only where the plasmon lies under 5 eV.", "At 633 nm, depending on the polarisation, it reflects 50% along a, 49% along b and 47% along c, a contrast of 4 points by the unrounded values.", "Between 0.5 and 5 eV, a small sphere of it in water absorbs with its most prominent peak at 1.01 eV, where its cross-section for each volume is 7.7 μm² per μm³ and ε is −0.17 + 11i for the polarisation that absorbs most. By 5 eV that cross-section has risen further, to 53. The sphere's plasmon needs ε₁ near −3.5 and a small ε₂.", "From 5.20 eV to 5.45 eV, ε₁ is negative for one polarisation and positive for another, and that is the widest of several such stretches. But to count as hyperbolic it has to be larger in size than ε₂ in both, and no such range is 0.05 eV wide. Within that stretch it comes nearest at 5.36 eV, where ε is 0.22 + 8.4i along a, −0.56 + 8.9i along b and −0.47 + 9.2i along c.", "The remaining notes are on the crystal's structure and ground state.", "The magnetic order is undecided, since the lowest states are too close to rank with confidence. DFT often gives a metal weak moments, outside its 4f shells, that the real one lacks, so this one's may not be real. In the real crystal, ordered 4f spins can induce such weak moments, and set their order."]}, "run_times": {"this_property": ["Our DFT code, r²SCAN single point with independent-particle optics (36 atoms, 120 k-points, 60-point k-mesh for the optics, 471 bands, k·p interpolation between the k-points, spin-polarised): 4.2 min on 16 vCPUs (AMD EPYC)."]}}